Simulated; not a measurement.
{"formula": "Y4GeSe3", "space_group": "Cmmm", "property": "relaxed structure and formation energy", "method": {"name": "r²SCAN", "program": "dft", "known_error": "On compounds other than oxides and halides in our tests, it missed measured formation enthalpies by 0.06 eV per atom and volumes by 1.6% on average. Its competing phases and elements may have used any of our builds. Put on one zero, their energies agreed within 0.13 meV per atom in nine of ten, but about one magnetic run in fifty ended in another state."}, "notes": ["A learned potential took the relaxation's first steps, and DFT finished it. No distortion of lower symmetry was looked for, except any that an order of spins or orbitals brings, so the crystal may be unstable against one.", "The hull is built from a list of measured and predicted phases of these elements, in the same method. Most of those were relaxed by a learned potential and then loosely by DFT, which in a few left the potential's cell as it was.", "In our tests the cohesive energies of 22 transition metals missed by 0.4 eV per atom on average, and a compound carries its elements' errors in proportion.", "The states at the Fermi level are averaged over about 0.1 eV.", "A label such as Y1 counts that element's sites, in the structure's order.", "The formation energy is relative to hcp Y (ferromagnetic in r²SCAN, unlike the real metal; the moments lower that metal by about 40 meV per Y atom), diamond Ge and trigonal Se."], "structure": {"cell": {"a": 8.223, "b": 11.611, "c": 4.102}, "sites": [["Y", "4g", 0.2617, 0, 0], ["Y", "4j", 0, 0.2573, 0.5], ["Ge", "2c", 0.5, 0, 0.5], ["Se", "2d", 0, 0, 0.5], ["Se", "4e", 0.25, 0.25, 0]], "relaxed_in": "r²SCAN", "before_relaxation": {"source": "a calculated one from the Alexandria database", "space_group": "Cmmm", "cell": {"a": 8.247, "b": 11.655, "c": 4.112}, "sites": [["Y", "4g", 0.261, 0, 0], ["Y", "4j", 0, 0.2571, 0.5], ["Ge", "2c", 0.5, 0, 0.5], ["Se", "2d", 0, 0, 0.5], ["Se", "4e", 0.25, 0.25, 0]]}}, "values": {"formation_energy_eV_per_atom": -1.875, "energy_above_hull_meV_per_atom": 7, "cohesive_energy_eV_per_atom": 5.37, "band_gap_eV": 0.0, "states_at_fermi_level_per_eV_per_atom": 0.33, "unenhanced_sommerfeld_coefficient_mJ_per_K2_per_mol_of_atoms": 0.78, "density_g_per_cm3": 5.64, "volume_Å3_per_atom": 24.48, "magnetic_order": "none", "dimensions_of_bonding": 3, "is_polar": false, "nearest_neighbours_Å": {"Y–Ge": 2.82, "Y–Se": 2.9}, "neighbours": {"Y1": "2 Ge at 2.84 Å and 4 Se (2 at 2.90 and 2 at 2.97 Å)", "Y2": "1 Ge at 2.82 Å and 5 Se (4 at 2.91 and 1 at 2.99 Å)", "Ge": "6 Y (2 at 2.82 and 4 at 2.84 Å) [octahedron]", "Se1": "6 Y (4 at 2.97 and 2 at 2.99 Å)", "Se2": "6 Y (2 at 2.90 and 4 at 2.91 Å)"}, "shortest_distances_of_other_pairs_Å": {"Y–Y": 3.92}, "lowest_mixture_of_other_formulas": [{"formula": "Y10Ge3Se7", "space_group": "C2/m", "share_of_atoms": 0.5, "formation_energy_eV_per_atom": -1.845, "structure_is_by_analogy": true}, {"formula": "Y5GeSe4", "space_group": "I4/m", "share_of_atoms": 0.5, "formation_energy_eV_per_atom": -1.911, "structure_is_from": "Alexandria"}], "energy_above_that_mixture_meV_per_atom": 4}, "notes_on_the_results": {"notes": ["Through its 4 Se, Y1 shares edges with 5 Y, and corners with 10 Y (Y–Se–Y 87 to 180°). Through its 5 Se, Y2 shares edges with 8 Y, and corners with 9 Y (Y–Se–Y 87 to 180°). That count leaves out Ge.", "The crystal lies 7 meV per atom above another structure of this formula, one from Alexandria in space group I4/mmm. That structure has a formation energy of −1.881 eV per atom and 24.3 Å³ per atom, and is listed with 8 atoms in its primitive cell. On its own mesh of k-points, that structure's gap is zero in r²SCAN.", "No lower state came from starting with parallel spins."]}, "run_times": {"relaxation_and_ground_state": ["The learned potential PET-MAD, first guess at the structure, which DFT may not use (8 atoms): 11 s on 4 vCPUs (AMD EPYC).", "r²SCAN single point, 5 runs (8 atoms): from 9 s (180 k-points, light settings) to 33 s (180 k-points, spin-polarised, light settings) on 4 vCPUs, summing to 93 s.", "r²SCAN relaxation (8 atoms, 224 k-points, 4 steps): 9 s on 16 vCPUs (AMD EPYC).", "r²SCAN single point with band energies (8 atoms, 240 k-points, bands at 185 k-points): 12 s on 16 vCPUs (AMD EPYC).", "Together these used 13 vCPU-minutes."]}}